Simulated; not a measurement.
{"material": "amorphous Si₆₇N₁₇H₁₆ at 2.361 g/cm³", "family": "covalent amorphous films", "design": {"base": "Si", "second": "N", "second_percent": 17, "third": "H", "third_percent": 16, "fourth": null, "fourth_percent": 0, "packing": 98}, "nominal_atomic_percent": {"H": 16.0, "N": 17.0, "Si": 67.0}, "method": "One cell of this glass, which learned potentials quenched from the melt and DFT then relaxed. One cell's values scatter about the glass's. Springs hindered gas molecules from forming while it was hot, and where there is Si they also hinder any O from bonding to C or H. The density is an input. So fast a quench leaves far more dangling bonds than a real film has, and the composition may really crystallise or unmix. VASP then calculated the cells in r²SCAN+rVV10 at one k-point, without spin. A cell counts as relaxed if no force is over 0.15 eV/Å. A learned potential proposes how the ions follow a strain or a field, and directions in which it slides are pinned. That can leave one cell's modulus a fifth too high. The moduli are Voigt's averages, an upper bound. Neighbours are counted within 0.4 Å of the sum of their covalent radii but not across four-membered rings, and their means are over the atoms other than hydrogen. The mean bond length averages each kind of bond's median, and leaves out bonds to hydrogen. The formation energy is from the elements' crystals and molecules, whose runs had their own cutoff and k-meshes, with no correction. The electrons' responses are plain r²SCAN's. The spectrum is of independent electrons on a finer mesh, with the empty bands raised by HSE06's shift. The index is at 633 nm, from ε∞ in a finite field, with that spectrum's dispersion. A defect's absorption can pull a cell's index below √ε∞.", "check_against_measurements": {"summary": "Against measurements on deposited films, at their measured densities, this method's mean error, and its root-mean-square error in a change, were: Young's modulus 15% high and 31% (9 cases, and 4 with no value); index 31% high and 76% (10 cases, and 7 with no value); dielectric constant κ 4% low and 23% (13 cases, and 1 with no value). Over amorphous materials of all sorts, they were 1% high and 2% for 50 bond lengths, and 1% high and 13% for 53 coordination numbers. The index did no better than predicting no change. No formation energy or thermal conductivity was compared.", "properties": {"Young's modulus": {"bar": "missed, with an error in a change of 31%, against a bar of 22% and 143% for predicting no change", "least_change_taken_as_resolved": "37%"}, "dielectric constant κ": {"bar": "missed, with an error in a change of 23%, against a bar of 15% and 40% for predicting no change", "least_change_taken_as_resolved": "27%"}, "mean bond length": {"bar": "missed, with an error in a change of 2.7% among films, against a bar of 2% and 22% for predicting no change", "least_change_taken_as_resolved": "4%"}, "mean coordination number": {"bar": "missed, with an error in a change of 13% (15% among films), against a bar of 10% and 69% for predicting no change", "least_change_taken_as_resolved": "17%"}}, "failed": {"refractive index": "an error in a change of 76%, against a bar of 3.5% and 18% for predicting no change"}}, "atoms_in_the_cell": {"H": 19, "N": 19, "Si": 77}, "density_g_per_cm3": 2.361, "youngs_modulus_gpa": 120.03, "mean_coordination": 3.781, "mean_bond_length_angstrom": 2.165, "formation_energy_ev_per_atom": -0.121, "pressure_gpa": 0.777, "static_dielectric_constant": 13.836, "refractive_index": 3.713, "bulk_modulus_gpa": 78.759, "shear_modulus_gpa": 48.166, "electronic_dielectric_constant": 11.08, "hse06_gap_between_levels_at_gamma_ev": 1.011, "failures": [], "structure_from_the_learned_potential": {"cubic_cell_side_angstrom": 11.985, "positions_angstrom": {"H": [[4.938, 4.26, 10.982], [3.718, 4.862, 2.353], [3.12, 5.348, 9.338], [5.429, 1.121, 0.637], [4.632, 8.706, 1.644], [0.846, 7.813, 2.72], [2.718, 2.968, 6.963], [4.346, 3.307, 0.776], [6.466, 10.028, 10.018], [2.127, 3.592, 10.869], [3.895, 6.21, 0.759], [9.746, 8.457, 4.535], [0.461, 2.156, 0.461], [6.401, 7.519, 10.18], [3.947, 7.526, 8.31], [5.064, 8.366, 10.8], [7.958, 1.077, 7.679], [11.82, 3.759, 3.196], [1.767, 5.396, 11.074]], "N": [[2.083, 2.946, 2.249], [2.211, 9.983, 3.568], [0.572, 10.136, 10.785], [2.912, 4.893, 8.457], [3.316, 6.426, 6.077], [4.241, 8.905, 11.055], [1.248, 0.109, 1.822], [2.239, 9.515, 0.909], [3.117, 6.86, 0.75], [4.396, 11.764, 10.667], [3.714, 2.229, 9.32], [1.79, 5.096, 4.159], [9.014, 1.674, 9.982], [3.972, 11.445, 1.731], [0.594, 7.538, 11.8], [5.548, 0.264, 8.22], [2.882, 1.453, 0.047], [6.204, 1.994, 10.432], [0.718, 5.319, 1.466]], "Si": [[2.99, 6.388, 4.352], [9.215, 8.233, 11.518], [0.59, 8.813, 5.826], [11.55, 3.576, 9.201], [4.197, 0.395, 0.293], [1.829, 0.73, 6.019], [10.561, 2.769, 7.329], [9.526, 10.171, 10.322], [0.95, 7.778, 8.049], [6.032, 1.008, 6.695], [7.395, 5.106, 7.638], [5.906, 4.354, 4.654], [9.745, 11.44, 5.21], [11.43, 6.002, 9.203], [1.737, 8.281, 3.817], [10.539, 11.307, 7.418], [5.486, 11.184, 2.612], [2.399, 10.795, 2.065], [5.292, 10.51, 8.092], [8.91, 9.118, 1.623], [11.022, 6.845, 11.372], [7.376, 6.857, 11.106], [4.914, 2.441, 3.804], [10.806, 9.505, 4.437], [3.673, 3.4, 8.013], [11.073, 9.737, 2.065], [4.976, 1.075, 9.616], [7.895, 4.896, 9.924], [5.818, 3.499, 6.921], [1.599, 6.236, 0.284], [9.722, 5.788, 3.322], [5.15, 6.188, 3.406], [0.835, 11.786, 7.973], [11.437, 11.488, 10.955], [6.743, 1.156, 3.261], [8.352, 2.372, 4.823], [2.132, 5.835, 7.223], [7.274, 10.678, 1.178], [10.536, 7.235, 7.478], [1.555, 9.946, 9.339], [9.055, 4.168, 6.298], [9.527, 9.331, 8.147], [11.544, 11.841, 1.313], [8.141, 7.358, 2.829], [9.306, 1.107, 8.342], [8.025, 0.911, 1.288], [0.683, 9.17, 0.265], [7.963, 4.15, 3.476], [9.616, 3.278, 10.403], [7.393, 10.829, 10.856], [4.355, 7.594, 6.866], [6.673, 7.255, 6.73], [1.137, 4.29, 2.764], [4.143, 9.86, 6.156], [10.14, 1.548, 1.929], [3.917, 10.207, 9.969], [4.064, 0.94, 5.359], [1.64, 1.671, 1.199], [0.463, 1.349, 9.687], [3.596, 8.507, 0.609], [2.077, 10.54, 5.23], [6.695, 6.207, 1.363], [0.129, 2.367, 5.614], [2.449, 2.198, 10.524], [10.386, 1.485, 4.242], [5.77, 9.9, 4.492], [10.601, 5.767, 5.527], [9.716, 3.525, 0.734], [7.637, 1.114, 10.882], [3.754, 3.39, 2.117], [10.949, 5.414, 1.262], [7.387, 11.181, 5.62], [7.417, 3.969, 1.174], [0.781, 4.705, 5.572], [6.282, 3.621, 11.042], [6.547, 7.712, 4.448], [7.328, 9.46, 7.351]]}}, "structure_relaxed_by_dft": {"cubic_cell_side_angstrom": 11.985, "positions_angstrom": {"H": [[4.965, 4.31, 10.901], [3.541, 4.956, 2.329], [3.096, 5.271, 9.32], [5.451, 1.126, 0.679], [4.651, 8.742, 1.713], [0.786, 7.764, 2.727], [2.72, 2.854, 6.938], [4.172, 3.559, 0.637], [6.486, 10.109, 9.973], [2.121, 3.594, 10.892], [3.91, 6.235, 0.858], [9.71, 8.405, 4.576], [0.473, 2.145, 0.43], [6.46, 7.555, 10.078], [3.978, 7.441, 8.345], [5.119, 8.41, 10.852], [8.008, 1.006, 7.712], [11.792, 3.771, 3.192], [1.845, 5.404, 11.068]], "N": [[2.065, 2.944, 2.265], [2.148, 9.933, 3.594], [0.574, 10.137, 10.803], [2.878, 4.829, 8.432], [3.321, 6.388, 6.078], [4.283, 8.936, 11.102], [1.223, 0.103, 1.832], [2.246, 9.519, 0.936], [3.139, 6.892, 0.779], [4.395, 11.781, 10.686], [3.723, 2.234, 9.34], [1.771, 5.098, 4.17], [9.048, 1.686, 9.993], [3.937, 11.469, 1.79], [0.623, 7.534, 11.787], [5.476, 0.264, 8.173], [2.913, 1.473, 0.086], [6.229, 1.997, 10.412], [0.739, 5.316, 1.447]], "Si": [[2.985, 6.378, 4.356], [9.223, 8.272, 11.545], [0.552, 8.748, 5.833], [11.587, 3.551, 9.199], [4.215, 0.396, 0.335], [1.941, 0.69, 5.956], [10.614, 2.713, 7.325], [9.516, 10.184, 10.308], [0.957, 7.76, 8.065], [5.95, 0.967, 6.609], [7.369, 5.048, 7.643], [5.914, 4.451, 4.642], [9.726, 11.429, 5.214], [11.338, 5.96, 9.2], [1.69, 8.225, 3.815], [10.586, 11.281, 7.408], [5.336, 11.375, 2.885], [2.37, 10.791, 2.105], [5.286, 10.487, 8.108], [8.869, 9.196, 1.629], [11.03, 6.869, 11.38], [7.378, 6.895, 11.071], [4.932, 2.613, 3.692], [10.75, 9.474, 4.462], [3.663, 3.347, 7.987], [11.063, 9.743, 2.079], [4.988, 1.073, 9.611], [7.926, 4.905, 9.922], [5.799, 3.463, 6.859], [1.645, 6.238, 0.286], [9.735, 5.806, 3.285], [5.129, 6.269, 3.4], [0.89, 11.785, 7.946], [11.412, 11.477, 10.974], [6.758, 1.332, 3.183], [8.36, 2.387, 4.732], [2.121, 5.801, 7.208], [7.162, 10.708, 1.254], [10.512, 7.199, 7.426], [1.566, 9.939, 9.362], [9.033, 4.058, 6.33], [9.557, 9.315, 8.14], [11.515, 11.855, 1.33], [8.171, 7.395, 2.82], [9.344, 1.068, 8.369], [8.045, 0.879, 1.271], [0.702, 9.166, 0.277], [7.941, 4.191, 3.423], [9.642, 3.296, 10.412], [7.381, 10.843, 10.904], [4.37, 7.531, 6.896], [6.69, 7.21, 6.738], [1.128, 4.294, 2.768], [4.145, 9.77, 6.198], [10.143, 1.568, 1.932], [3.927, 10.217, 10.005], [4.174, 0.829, 4.996], [1.639, 1.665, 1.218], [0.508, 1.303, 9.712], [3.633, 8.538, 0.654], [2.07, 10.467, 5.273], [6.705, 6.268, 1.34], [0.17, 2.296, 5.602], [2.467, 2.198, 10.554], [10.409, 1.455, 4.238], [5.797, 9.88, 4.549], [10.56, 5.67, 5.504], [9.718, 3.543, 0.729], [7.661, 1.119, 10.896], [3.697, 3.505, 2.028], [10.967, 5.406, 1.246], [7.395, 11.162, 5.702], [7.402, 4.027, 1.141], [0.77, 4.662, 5.578], [6.287, 3.633, 11.014], [6.594, 7.71, 4.459], [7.33, 9.431, 7.396]]}}, "run_times": ["melt and quenches on learned NEPs in LAMMPS, and an anneal on PET-MAD-S 1.6, 6 runs (115 atoms): 2,696 to 3,820 s each on 4 vCPUs (Intel Xeon).", "r²SCAN+rVV10 relaxation in VASP, 6 runs (115 atoms): 423 to 1,524 s each on 16 vCPUs (AMD EPYC, Intel Xeon).", "r²SCAN response to a field in VASP, 4 runs (115 atoms): 1,030 to 2,487 s each on 16 vCPUs (AMD EPYC, Intel Xeon).", "r²SCAN+rVV10 force constants in VASP, 4 runs (115 atoms): 523 to 986 s each on 16 vCPUs (AMD EPYC, Intel Xeon).", "r²SCAN+rVV10 elastic constants in VASP, 6 runs (115 atoms): 994 to 1,706 s each on 16 vCPUs (AMD EPYC, Intel Xeon).", "HSE06 levels in VASP, 4 runs (115 atoms): 110 to 127 s each on 16 vCPUs (AMD EPYC, Intel Xeon).", "r²SCAN optical spectrum in VASP, 4 runs (115 atoms): 499 to 1,121 s each on 16 vCPUs (AMD EPYC, Intel Xeon)."]}